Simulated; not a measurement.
{"formula": "ZrTaC", "space_group": "Pmmn", "property": "optical response and colour of a metal", "method": {"name": "r²SCAN", "program": "dft", "known_error": "In our tests on 21 metals, its reflectance near 633 nm missed the measured one by 4 percentage points in the median, but by 19 to 28 in copper, TiN and AuAl₂, and in an earlier test by 38 in VN."}, "notes": ["The spectrum is that of independent particles, without local fields or spin–orbit coupling. The free electrons' damping isn't calculated, but taken as 0.1 eV. The transitions between bands are smeared by 0.1 eV, and their lifetimes, which would smooth peaks and dips, are left out.", "A reflectance is a flat surface's at normal incidence, and the colour is that of its mirror reflection in daylight. They and ε are means over polarisations. The film is free-standing and has that mean ε, and the sunlight is AM1.5G. The sphere is far smaller than the wavelength, and a value for a range is a mean over photon energy.", "The lowest plasmon is taken as the first energy at which ε₁ rises through zero with an ε₂ under 2, or under 5 if that zero is sharp. The strongest peak of energy loss can lie far higher. Over 8 eV ε₁ often grazes zero, so the plasmon can be many eV wide, and another zero could have counted. Its energy hasn't been tested against measurement."], "values": {"unscreened_plasma_energy_of_free_electrons_eV": 3.93, "least_unscreened_plasma_energy_over_polarisations_eV": 2.46, "polarisation_of_plasmon_and_onset": "along a", "lowest_plasmon_eV": 18.84, "interband_onset_eV": null, "reflectance_percent": {"450 nm": 47, "550 nm": 52, "633 nm": 54, "650 nm": 53}, "permittivity_at_633_nm": {"ε1": 2.8, "ε2": 23}, "interband_ε2": {"0.5 eV": 47, "0.75 eV": 29, "1 eV": 22, "1.25 eV": 20, "1.5 eV": 23, "2 eV": 23, "3 eV": 12, "5 eV": 10}, "colour_CIELAB": {"L*": 77, "a*": 1, "b*": 6, "C*": 6}, "sunlight_absorbed_by_an_opaque_piece_percent": 46, "daylight_through_a_10_nm_film_percent": 25, "width_of_hyperbolic_range_eV": 0.0, "absorption_of_a_small_sphere_in_water_um2_per_um3": {"400 to 700 nm": 16, "700 to 1350 nm": 5.7}, "mean_interband_ε2_from_800_to_2500_nm": 26}, "structure": {"origin_choice": 2, "cell": {"a": 3.267, "b": 4.339, "c": 6.608}, "sites": [["Zr", "2a", 0.25, 0.25, 0.1359], ["Ta", "2a", 0.25, 0.25, 0.6019], ["C", "2b", 0.25, 0.75, 0.621]], "relaxed_in": "r²SCAN", "starting_structure": "a calculated one from the Alexandria database"}, "ground_state": {"method": "r²SCAN", "program": "dft", "energy_above_hull_meV_per_atom": 113, "magnetic_order": "none"}, "notes_on_the_results": {"notes": ["The free electrons' plasma energy is 3.93 eV (4.7 along a, 4.3 along b and 2.5 along c). The plasmon is given for light polarised along a, where the crystal conducts best. That polarisation's ε₁ first rises through zero at 1.30 eV, but with an ε₂ of 16 that is too damped to count as a plasmon. The lowest zero that is sharp, or has little loss, is the plasmon at 18.84 eV.", "For light polarised along a, the ε₂ of the transitions between bands is already over 1 at 0.3 eV, the lowest energy that is looked at, so no onset is given. A clear window, in which it stays under 1 just above the plasmon, is looked for only where the plasmon lies under 5 eV.", "At 633 nm, depending on the polarisation, it reflects 49% along a, 55% along b and 57% along c, a contrast of 8 points.", "The absorption of a small sphere of it in water has no strong, clear peak between 0.5 and 5 eV, but rises to 42 μm² per μm³ by 5 eV. The sphere's plasmon needs ε₁ near −3.5 and a small ε₂.", "From 2.02 eV to 3.06 eV, ε₁ is negative for one polarisation and positive for another, and that is the widest of several such stretches. But to count as hyperbolic it has to be larger in size than ε₂ in both, and no such range is 0.05 eV wide. Within that stretch it comes nearest at 2.24 eV, where ε is 3.3 + 16i along a, −3.0 + 14i along b and −2.4 + 20i along c."]}, "run_times": {"this_property": ["r²SCAN single point with independent-particle optics (6 atoms, 630 k-points, 315-point k-mesh for the optics, 79 bands, k·p interpolation between the k-points): 60 s on 4 vCPUs (Intel Xeon)."]}}